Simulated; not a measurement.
{"formula": "CsTlGeS3", "space_group": "P-1", "property": "refractive index and optical absorption", "method": {"name": "r²SCAN+rVV10 by independent particles, moved to HSE06's gap, without excitons, local fields, phonons or spin–orbit coupling", "program": "dft", "known_error": "In our tests on 54 crystals with direct gaps over 1.2 eV, it missed the refractive index measured below the gap by 3% on average, while Abbe numbers were about a quarter too high, and absorption near the edge was often only half the measured."}, "notes": ["If p, d or f levels of Tl form a band edge, spin–orbit coupling mixes them, which can brighten a weak or forbidden transition, though not one that parity forbids, and can shrink the spread between polarisations.", "The onsets share the error of HSE06's gap. In our tests on 150 semiconductors to which it gave 1 to 4 eV, HSE06 missed the measured gap by 0.3 eV on average, and was up to about 1 eV too narrow in ionic ones.", "Coordinates of k are in the reciprocal axes of the conventional cell.", "The remaining notes are on the crystal's structure and ground state.", "The gap in r²SCAN+rVV10 is typically 20 to 30% too narrow, by our tests."], "caution": "Some of these results are doubtful; see the notes after them.", "structure": {"cell": {"a": 6.928, "b": 7.312, "c": 8.584, "alpha": 75.31, "beta": 66.42, "gamma": 65.48}, "sites": [["Cs", "2i", 0.2199, 0.4214, 0.1721], ["Tl", "2i", 0.4098, 0.8108, 0.382], ["Ge", "2i", 0.1223, 0.9522, 0.8098], ["S", "2i", 0.1508, 0.1753, 0.5889], ["S", "2i", 0.2404, 0.9887, 0.0102], ["S", "2i", 0.2896, 0.643, 0.743]], "relaxed_in": "r²SCAN+rVV10", "starting_structure": "a calculated one from the Open Quantum Materials Database"}, "values": {"refractive_index_at_long_wavelengths": 2.26, "electronic_permittivity": 5.09, "refractive_index_at_589_nm": 2.4, "refractive_index_at_589_nm_by_polarisation": {"at 4° from a": 2.29, "at 34° from b": 2.37, "at 28° from c": 2.52}, "birefringence_at_long_wavelengths": 0.185, "birefringence_at_589_nm": 0.224, "abbe_number": 11, "onset_of_direct_absorption_at_1_per_μm_eV": 3.03, "onset_above_band_gap_eV": 0.38, "onset_of_direct_absorption_at_10_per_μm_eV": 3.27, "direct_absorption_at_589_nm_per_μm": 0, "efficiency_of_an_ideal_solar_cell_0.5_μm_thick_by_direct_absorption_percent": 3.8}, "ground_state": {"method": "r²SCAN+rVV10", "program": "dft", "energy_above_hull_meV_per_atom": 0, "magnetic_order": "none"}, "notes_on_the_results": {"notes": ["Every transition is moved up by 0.52 eV, which makes the least direct gap 2.94 eV, as in HSE06. The band gap in HSE06 is 2.65 eV, and without phonons nothing is absorbed between the two.", "The transition across r²SCAN+rVV10's least direct gap, at the zone-boundary point k = (0.5, 0.5, 0.5), is forbidden or nearly so: its Kane energy 2|p|²/m is under 0.01 eV. The first transition at that point whose mean Kane energy is 1 eV or more lies 0.72 eV higher.", "Some polarisation reaches 1 per μm at 2.98 eV, and at 3.16 eV all of them do, a spread of 0.17 eV. The first polarisation lies at 56° from b and the last at 26° from b, 72° apart.", "Up to 10 eV, the mean ε₂, smoothed by 0.1 eV, has peaks of 6.6 at 6.1 eV and 8.0 at 7.1 eV.", "Sunlight (AM1.5G) offers 4.5 mA/cm² above the band gap of 2.65 eV, of which a film 500 nm thick on a mirror, with no reflection at its front, absorbs 1.8 by direct transitions. With only the radiative loss of a perfect absorber with that gap, a film's efficiency would be 3.8%.", "Spin–orbit coupling, which is left out, narrows the least direct gap by 0.08 eV, and may move the onsets by as much."]}, "run_times": {"this_property": ["HSE06 single point with band energies (12 atoms, 36 k-points, bands at 6 k-points): 59 s on 16 vCPUs (Intel Xeon).", "r²SCAN+rVV10 single point with independent-particle optics (12 atoms, 48 k-points, 118 bands, k·p interpolation between the k-points): 28 s on 16 vCPUs (Intel Xeon).", "r²SCAN+rVV10 single point with independent-particle optics (12 atoms, 48 k-points, 1 k-point for the optics, 23 empty bands): 16 s on 16 vCPUs (Intel Xeon).", "Together these used 27 vCPU-minutes."]}}